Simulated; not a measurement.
{"property": "XPS core-level shifts at a defect", "host": "orthorhombic Si₂N₂O", "formula": "Si2N2O", "space_group": "Cmc2_1", "defect": "O on a site of N", "symbol": "O_N(+1)", "charge": 1, "series": ["Core-level shifts of the host's atoms around native defects in orthorhombic Si₂N₂O"], "method": "Every value is calculated by DFT, and not measured, in the plane-wave PAW program VASP 6.6.1. The cell has 160 sites, on a lattice from r²SCAN in our DFT code, with one mean-value k-point, a cutoff of 410 eV and the PAW files N, O and Si_GW. The start is the lowest state of this charge in an earlier search of many sites, shapes and spins, in r²SCAN and HSE06. Its relaxation is in the meta-GGA r²SCAN, as a closed shell. That state's bonds, charges and core levels are used to choose at most three atoms, within 5.5 Å of the defect. On that structure, r²SCAN, the screened hybrid HSE06 and the GGA PBEsol give each one's binding energy as the difference of two total energies (ΔSCF), without and with a whole core hole. Its electron leaves the cell, the valence electrons relax, and the atoms and the other core electrons are held. The hole has no spin, and there is no spin–orbit coupling. Such an energy holds a constant of the PAW file, so only its shift is given, from a reference in the same supercell. Our own code aligns each cell with the perfect one by its far atoms' core levels, and takes out the potential of a charged defect's images, as Kumagai and Oba's point charges (Phys. Rev. B 89, 195205) in the crystal's calculated static permittivity. Bader charges are from critic2, with the smooth valence density summed in the whole density's basins, so they can differ from all-electron ones. The warm-ups start from neutral atoms' density, which in a charged cell draws a harmless warning from VASP's mixer (BRMIX).", "definitions": "A positive shift is to a higher binding energy. It's that between two peaks of one sample, with one Fermi level, in the limit of few defects. A defect that moves the Fermi level also moves all the peaks together, which isn't counted. A charged defect's own potential is counted, with no screening by free carriers or by a nearby defect of the other sign. The initial-state part is from the Kohn–Sham core level in the ground state, and the screening part is the rest, which is negative where the electrons screen the hole better than at the reference. The final state is the one that an SCF with a closed shell reached, and there are no satellites, widths or intensities. Few atoms lie beside a dilute defect, so a shift doesn't show that its peak could be seen. A small v is a vacancy.", "lab_check": "This method missed its lab check, whose mark was a mean miss of 25%. On 36 shifts of a host's atom with one or two known bonds changed, r²SCAN's mean miss was 0.63 eV, or 56% of the measured shifts' mean size (59% in HSE06 and 52% in PBEsol). Of the 34 that were measured at 0.3 eV or more, it gave 33 the right sign and 1 almost no shift, but it gave the smaller shift of Si–H in silicon the wrong sign. All are lines of O, C, Si, Ge or As, so no metal's line was checked, and none was measured at a lone defect in a bulk crystal. They are of the same bond at a surface, at an interface or in a film, where its strain, screening and charge differ. Our shift was too large in 13 of the 14 where our defect was charged (mostly O–H), and too small in 15 of the 22 where it was neutral. On 6 shifts between two forms of a guest, mostly in heavily doped or implanted samples, r²SCAN's mean miss was 2.55 eV (89%), with every sign right. Most of that miss is from two shifts in SiO₂ between forms of opposite charge, which it made about 2.5 times too large.", "known_error": "In our tests in r²SCAN, a cell about twice as large moved 35 shifts at 16 charged defects by a mean 0.02 eV (1.5% of their mean size) and at most 0.08, and 12 shifts at 6 neutral ones by a mean 0.04 eV (6%) and at most 0.15, at a deep defect in silicon. A cutoff of 600 eV with harder PAW files for the light elements moved 20 shifts by a mean 0.01 eV (0.7%). Like atoms' core levels in the perfect cells differ by up to 0.04 eV, and mostly by under 0.01, so a shift of under 0.1 eV means little. Searching 61 defects again, with three times the random moves, found a lower state at 7 of their 183 stable charges (4%).", "notes": ["In our tests on a few gas molecules, the frozen core of this PAW file for Si made Si 2p shifts about 10% larger than all-electron ΔSCF's in PySCF with bonds to F or Cl, and about 20% with bonds to O."], "lines": [{"line": "O 1s", "atom": "O1", "which": "part of the defect itself, on no site of O's own or sharing one", "neighbours_in_r²SCAN": "3 Si at 1.77 to 1.80 Å", "Bader_charge_in_r²SCAN_e": -1.67, "against": "the line of O in the perfect crystal", "shift_eV": {"r²SCAN": 2.98, "HSE06": 3.04, "PBEsol": 2.9}, "agreement_between_methods": "The three methods agree on the sign. They span 0.14 eV, or 5% of their mean size.", "parts_in_r²SCAN_eV": {"initial_state": 3.18, "screening": -0.2}, "alignment_and_images_included_in_r²SCAN_eV": 0.54, "reference_sites_in_r²SCAN": [{"neighbours": "2 Si at 1.63 Å", "Bader_charge_e": -1.64}]}, {"line": "Si 2p", "atom": "Si4", "which": "the Si whose bonds the defect changes most, or one of several such, which is on or near a site of its own, 1.8 Å from the nearest part of the defect", "neighbours_in_r²SCAN": "2 O at 1.60 to 1.80 Å and 2 N at 1.69 Å", "Bader_charge_in_r²SCAN_e": 3.14, "against": "the line of Si in the perfect crystal", "shift_eV": {"r²SCAN": 1.6, "HSE06": 1.63, "PBEsol": 1.53}, "agreement_between_methods": "The three methods agree on the sign. They span 0.10 eV, or 6% of their mean size.", "parts_in_r²SCAN_eV": {"initial_state": 1.53, "screening": 0.07}, "alignment_and_images_included_in_r²SCAN_eV": 0.54, "reference_sites_in_r²SCAN": [{"neighbours": "1 O at 1.63 Å and 3 N at 1.72 to 1.73 Å", "Bader_charge_e": 3.13}]}, {"line": "N 1s", "atom": "N11", "which": "of the N at and around the defect, the one with the largest initial-state shift, which is on or near a site of its own, 2.8 Å from the nearest part of the defect", "neighbours_in_r²SCAN": "3 Si at 1.70 to 1.74 Å", "Bader_charge_in_r²SCAN_e": -2.3, "against": "the line of N in the perfect crystal", "shift_eV": {"r²SCAN": 0.94, "HSE06": 0.95, "PBEsol": 0.91}, "agreement_between_methods": "The three methods agree on the sign. They span 0.04 eV, or 4% of their mean size.", "parts_in_r²SCAN_eV": {"initial_state": 0.93, "screening": 0.01}, "alignment_and_images_included_in_r²SCAN_eV": 0.53, "reference_sites_in_r²SCAN": [{"neighbours": "3 Si at 1.72 to 1.73 Å", "Bader_charge_e": -2.31}]}], "structure_in_r²SCAN": {"shape": "One O lies on a 3-fold site of N, with 3 Si at 1.77 to 1.80 Å.", "largest_force_eV_per_Å": 0.03, "triplet_above_the_closed_shell_at_this_structure_and_k_point_eV": 5.89, "nearest_and_most_shifted_atoms": {"columns": "atom, x, y and z (Å from the defect's middle), Bader charge (e), and initial-state shift (eV; N 1s, O 1s and Si 2p) from its own site in the perfect crystal, or for one of the defect's own atoms from its reference", "rows": ["O1 0.000 0.000 0.000 -1.67 +3.18", "Si2 0.428 0.163 1.710 +3.14 +1.53", "Si3 -0.912 1.305 -0.797 +3.13 +1.51", "Si4 0.429 -1.552 -0.796 +3.14 +1.53", "O5 -2.432 0.893 -0.503 -1.63 +1.03", "O6 1.989 -1.695 -0.486 -1.63 +1.02", "O7 1.989 0.496 1.770 -1.63 +0.97", "N8 0.056 -1.348 2.396 -2.30 +0.91", "N9 0.036 -1.328 -2.426 -2.30 +0.93", "N10 -0.505 -2.723 -0.010 -2.30 +0.93", "N11 -0.458 2.735 -0.004 -2.30 +0.93", "N12 -0.511 1.392 2.402 -2.30 +0.89", "N13 -0.475 1.398 -2.430 -2.30 +0.89", "Si14 -0.881 -2.606 1.670 +3.13 +0.69", "Si15 0.443 0.164 -3.213 +3.13 +0.71", "Si16 -0.866 2.920 1.665 +3.13 +0.69"]}, "primitive_cell_Å": ["0.0000 0.0000 4.8559", "4.4423 2.7505 0.0000", "-4.4423 2.7505 0.0000"], "supercell_matrix": [[-2, 2, 1], [-2, -2, -1], [0, -2, 1]], "nearest_image_Å": 13.5}, "run_times": ["r²SCAN relaxation in VASP, with core levels and a triplet's single point (160 atoms): 527 s on 16 vCPUs (AMD EPYC).", "r²SCAN relaxation of the perfect cell in VASP, with core levels (160 atoms): 292 s on 16 vCPUs (AMD EPYC).", "r²SCAN single point in VASP, and its Bader charges in critic2, 2 runs (160 atoms): 359 to 393 s each on 16 vCPUs (AMD EPYC, Intel Xeon).", "r²SCAN single points without a core hole and with each, in VASP, from a semilocal warm-up, 4 runs (160 atoms): 330 to 745 s each on 16 vCPUs (AMD EPYC).", "HSE06 single point without a core hole, in VASP, from a semilocal warm-up, 2 runs (160 atoms): 712 to 838 s each on 16 vCPUs (AMD EPYC).", "HSE06 single point with a core hole, in VASP, from a semilocal warm-up, 6 runs (160 atoms): 564 to 912 s each on 16 vCPUs (AMD EPYC, Intel Xeon).", "PBEsol single points without a core hole and with each, in VASP, from a semilocal warm-up, 4 runs (160 atoms): 149 to 396 s each on 16 vCPUs (AMD EPYC).", "PBEsol single point without a core hole, in VASP, from a semilocal warm-up (160 atoms): 70 s on 16 vCPUs (AMD EPYC)."]}